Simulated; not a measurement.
{"material": "perovskite SrTiO₃ with 4 Ba for Sr in 8 formula units, with its cations in a quasi-random order, as a (001) film at 0% biaxial strain", "wanted": "its permittivity, soft modes and gap, as a capacitor's dielectric", "series": ["perovskite SrTiO₃ with 4 Ba for Sr in 8 formula units, with its cations in a quasi-random order, as a (001) film under biaxial strain: the strain changes", "perovskite SrTiO₃ with 4 Ba for Sr in 8 formula units, with its cations in a quasi-random order, as a (hkl) film at 0% biaxial strain: the film's plane changes", "perovskite SrTiO₃ with n times 1 Ba for Sr, with its cations in a quasi-random order, as a (001) film at 0% biaxial strain: the share changes", "perovskite SrTiO₃ with 4 M for Sr in 8 formula units, with its cations in a quasi-random order, as a (001) film at 0% biaxial strain: M changes"], "method": "Plane-wave PAW DFT in VASP 6.6.1 (a patched build, r10), at 0 K and without spin, in a neutral periodic cell, Sr₄Ba₄Ti₈O₂₄. It has a cutoff of 600 eV, mostly the GW potentials, a correction for Pulay stress, and 8 k-points, moved a quarter of a step off Γ. Its cations' order is the one in that cell whose pair correlations are nearest to a random alloy's. The learned potential PET-MAD searched for distortions from 33 shaken starts, and PBEsol relaxed its lowest minimum. As the cell repeats, its added Ba atoms form an endless network of sites under 4 Å apart. Each functional relaxed the atoms and the lattice itself, and went on downhill wherever a vibration at Γ was unstable, alone or with a strain, whose stiffness was taken from the learned potential. So only distortions with this cell's period were tried. The film is a bulk cell with no surfaces, which can stretch and shear out of its plane. Its strain is counted from the stress-free cell's lattice in the same functional, made cubic at its own volume, and is positive in tension. Force constants are by central differences: along all 117 directions in PBEsol, and along the soft and polar ones (16 in r²SCAN+rVV10 and 15 in the LDA) in the others, with PBEsol's between the rest. Optical permittivities and Born charges are by perturbation theory, which VASP doesn't have for meta-GGAs. So each permittivity that is labelled r²SCAN+rVV10 has that functional's structure and forces, but PBEsol's optical part and Born charges on that structure. For fields of 1 MV/cm, the atoms are relaxed at fixed strain under the field's forces on their zero-field Born charges, with the symmetry that the field leaves. Gaps are on a finer mesh through Γ. A hybrid's is for the r²SCAN+rVV10 structure, as PBEsol's gap there plus the hybrid's change from it on a coarse mesh. The dielectric-dependent hybrid is PBE0 with its share of exact exchange set to 1 over PBEsol's mean optical permittivity there.", "definitions": "Permittivities are relative and at fixed strain, for one domain with classical ions at 0 K, and have no part from moving walls, hopping defects or carriers. a, b and c are the conventional axes of the ideal perovskite structure, as this cell deforms them. Where it shears them, values along a, b and c are along the three perpendicular directions that lie nearest to them. A mean is a third of the trace. A numerical range is for every force constant being 0.1 eV/Å² stiffer or softer, and a permittivity is given as over a value where a direction that carries a dipole is too flat to resolve. The permittivity between two fields is the change in electric displacement over the change in field, each applied to the relaxed cell. An axis's soft mode is the lowest transverse vibration that gives at least a tenth of the ions' permittivity along it, or else the one that gives most. Where several give about a tenth, a slight change in the forces can change which that is. Even with no strain, a film's plane can split equal vibrations, and so their share. A negative frequency is an imaginary one. A polar distortion is one that allows a polarisation which the ions on their ideal sites wouldn't, and may be only a dopant's off-centring. Shifts are from the nearest ideal sites, less the anions' mean shift. Their polarisation has no part from the electrons, and includes that of the atoms that move around a dopant or vacancy, which isn't ferroelectricity. Space groups hold within 0.012 Å, and coordinations are Hoppe's effective ones. A cell's framework is the bonds of the cations on Ti's sites, up to 1.3 times each one's mean length. The cell counts as its phase while it keeps most of the ideal framework's bonds, gains few others, and keeps roughly its shape, so it may be tilted, distorted, or rebuilt around a dopant.", "known_errors": ["Against measurements, where the first method is judged by marks that were set beforehand. In these checks alone, a cell with any polar distortion counts as having a 1/ε of 0, since none of the measured crystals is ferroelectric.", "1/ε of titanates and KTaO₃ at room temperature, in r²SCAN+rVV10, PBEsol and the LDA: 5 values are off by a mean 46%, 61% and 32%, or with signs −43%, −61% and −12% (mark 20%). That misses. Scored again afterwards, with each polar cell's own permittivity: 5 values are off by a mean 36%, 42% and 32%, or with signs −33%, −41% and −12%.", "1/ε of rutile, titanates and BaZrO₃ under 50 K, in r²SCAN+rVV10, PBEsol and the LDA: 6 values are off by a mean 32%, 49% and 31%, or with signs −27%, −49% and −2.7% (mark 20%). That misses.", "1/ε between undoped oxides or their axes, in r²SCAN+rVV10, PBEsol and the LDA: 20 changes are off by 23%, 24% and 26% of their mean size (mark 50%); the sign is right in 20, 20 and 20 of 20 (mark 80%). That passes. Scored again afterwards, with each polar cell's own permittivity: 20 changes are off by 24%, 26% and 26% of their mean size; the sign is right in 20, 19 and 20 of 20.", "1/ε with doping or alloying, in rutile, perovskites and MgO, where Al in rutile has only a sign, in r²SCAN+rVV10, PBEsol and the LDA: 7 changes are off by 132%, 122% and 136% of their mean size (mark 50%); the sign is right in 8, 5 and 7 of 10 (mark 80%). That misses. Scored again afterwards, with each polar cell's own permittivity: 7 changes are off by 62%, 72% and 63% of their mean size; the sign is right in 8, 6 and 7 of 10.", "Whether a crystal, alloy or strained film is ferroelectric when cold, in r²SCAN+rVV10, PBEsol and the LDA: it's right in 17, 15 and 17 of 19 (mark 80%). That passes.", "Anatase's soft mode under strain, with no measurement on strained rutile, in r²SCAN+rVV10, PBEsol and the LDA: 3 changes are off by 113%, 121% and 62% of their mean size (mark 50%); the sign is right in 3, 3 and 3 of 3 (mark 100%). That misses.", "SrTiO₃'s permittivity between ±1 MV/cm at room temperature, from a fit that is probably extrapolated, and which of two directions in rutile a field lowers more, in r²SCAN+rVV10, PBEsol and the LDA: 1 value is off by 39%, 54% and 17%, or with signs 39%, 54% and 17% (mark 30%); the sign is right in 1, 1 and 1 of 1 (mark 100%). That misses.", "Undoped oxides' soft modes at room temperature, in r²SCAN+rVV10, PBEsol and the LDA: 11 values are off by a mean 17%, 27% and 15%, or with signs −14%, −27% and −9% (mark 15%). That misses.", "Lattice constants from rutile to RuO₂, IrO₂ and SnO₂, in r²SCAN+rVV10, PBEsol and the LDA: 6 changes are off by 10%, 17% and 16% of their mean size (mark 20%); the sign is right in 6, 6 and 6 of 6 (mark 100%). That passes.", "Undoped oxides' lattice constants at room temperature, in r²SCAN+rVV10, PBEsol and the LDA: 12 values are off by a mean 0.2%, 0.3% and 1.2%, or with signs −0.2%, −0.3% and −1.2% (mark 0.5%). That passes.", "Undoped oxides' optical permittivity, which for the first method is PBEsol's on its structure, in r²SCAN+rVV10, PBEsol and the LDA: 7 values are off by a mean 15%, 16% and 15%, or with signs 15%, 16% and 15% (mark 10%). That misses.", "Undoped oxides' gaps, mostly optical ones, in HSE06, the dielectric-dependent hybrid, r²SCAN+rVV10, PBEsol and the LDA: 18 values are off by a mean 8%, 6%, 29%, 42% and 40%, or with signs −2.6%, 3.0%, −29%, −42% and −40% (mark 10%); 11 changes are off by 38%, 20%, 38%, 48% and 43% of their mean size (mark 50%); the sign is right in 10, 11, 10, 9 and 10 of 11 (mark 80%). That passes.", "Undoped SrTiO₃ is slightly ferroelectric here in r²SCAN+rVV10 and PBEsol, but not in the LDA, so a change that undoes this can raise its permittivity. The real crystal isn't polar even when cold, because of its ions' quantum motion, which is left out here.", "A ferroelectric cell's permittivity is that of one frozen domain. So a dopant or strain that makes it more polar can lower it here, and yet raise it at room temperature, by bringing the Curie point nearer. No such permittivity has a check against measurements.", "A finer k-mesh moved a soft mode's force constant by up to 0.1 eV/Å² in rutile, anatase and SrTiO₃, which is about 3% of a permittivity of 100, and 30% of one of 1,000. Equivalent axes can differ by as much. Four cases were repeated whole on finer meshes, which moved their gaps by under 1%.", "In the first 63 repeats in Quantum ESPRESSO, with other potentials, PBEsol's 1/ε differed by a median 3%. Soft crystals differed more: KTaO₃'s permittivity was about 330 here and 2,500 there, and BaO's 109 and 75.", "A doped cell is one arrangement, and not an average over them. So the arrangement, and the cell's shape, can decide the sign of a change, and of a trend with the share.", "The learned potential slightly favours polar forms. Of the first 135 cells that were searched again from another seed, two ended lower, by 1 and 4 meV per formula unit. "], "doubts": ["Some of these results are doubtful; see the notes after them."], "static_permittivity_normal_to_the_film": {"r²SCAN+rVV10": 103, "PBEsol": 107, "LDA": 248}, "static_permittivity_along_a_b_c": {"r²SCAN+rVV10": [111, 111, 103], "PBEsol": [117, 117, 107], "LDA": [270, 270, 248]}, "mean_static_permittivity": {"r²SCAN+rVV10": 108, "PBEsol": 114, "LDA": 263}, "principal_static_permittivities": {"r²SCAN+rVV10": [60.1, 128, 136], "PBEsol": [64.1, 134, 143], "LDA": [144, 320, 324]}, "optical_permittivity_along_a_b_c": {"PBEsol on the r²SCAN+rVV10 structure": [6.12, 6.12, 6.13], "PBEsol": [6.12, 6.12, 6.12], "LDA": [6.36, 6.36, 6.36]}, "normal to the film": {"static_permittivity's_numerical_range": {"r²SCAN+rVV10": [98.6, 108], "PBEsol": [103, 113], "LDA": [224, 280]}, "permittivity_between_fields_of_±1_MV_per_cm": {"r²SCAN+rVV10": 273, "PBEsol": 282, "LDA": 256}, "polarisation_gained_in_each_field_uC_per_cm2": {"r²SCAN+rVV10": [41.84, 6.38], "PBEsol": [43.01, 6.68], "LDA": [35.11, 10.11]}, "energy_stored_in_each_field_J_per_cm3": {"r²SCAN+rVV10": [3.81, 2.83], "PBEsol": [3.55, 2.98], "LDA": [3.49, 4.13]}}, "soft_mode_along_a_b_c_per_cm": {"r²SCAN+rVV10": [140, 140, 102], "PBEsol": [133, 133, 91], "LDA": [79, 79, 79]}, "its_share_of_the_ions'_permittivity": {"r²SCAN+rVV10": [0.35, 0.35, 0.14], "PBEsol": [0.29, 0.29, 0.16], "LDA": [0.17, 0.17, 0.6]}, "the_cell's_lowest_and_highest_optical_vibration_per_cm": {"PBEsol": [91, 798]}, "gap_eV": {"r²SCAN+rVV10": 2.51, "PBEsol": 2.12, "LDA": 1.95, "HSE06": 3.62, "dielectric-dependent hybrid": 3.58}, "dielectric-dependent_hybrid's_share_of_exact_exchange": 0.163, "space_group": {"r²SCAN+rVV10": "Cc, with a polar distortion", "PBEsol": "Cc, with a polar distortion", "LDA": "Cc, with a polar distortion"}, "a_b_c_A": {"r²SCAN+rVV10": [3.95, 3.95, 3.952], "PBEsol": [3.941, 3.941, 3.943], "LDA": [3.901, 3.901, 3.903]}, "angles_deg": {"r²SCAN+rVV10": [89.9, 89.9, 90.0], "PBEsol": [89.9, 89.9, 90.0], "LDA": [90.0, 90.0, 90.0]}, "volume_per_formula_unit_A3": {"r²SCAN+rVV10": 61.67, "PBEsol": 61.24, "LDA": 59.4}, "mean_polar_shift_of_Ti_along_a_b_c_A": {"r²SCAN+rVV10": [-0.074, -0.074, -0.079], "PBEsol": [-0.075, -0.075, -0.08], "LDA": [-0.048, -0.048, -0.052]}, "polarisation_of_the_ions'_shifts_by_formal_charges_uC_per_cm2": {"r²SCAN+rVV10": 18.1, "PBEsol": 18.9, "LDA": 12.4}, "mean_angle_at_the_anions_that_join_octahedra_deg": {"r²SCAN+rVV10": 174.0, "PBEsol": 173.8, "LDA": 175.9}, "as_a_film": {"normal_along_a_b_c": [0.0, 0.0, 1.0], "mean_stress_in_the_plane_GPa": {"r²SCAN+rVV10": 0.1, "PBEsol": 0.1, "LDA": 0.1}, "energy_over_the_stress-free_cell_meV_per_formula_unit": {"r²SCAN+rVV10": 0.1, "PBEsol": 0.1, "LDA": 0.0}}, "what_explains_them_in_r²SCAN+rVV10": {"by_element": {"Sr": {"mean_bond_A": 2.764, "shortest_bond_A": 2.677, "coordination": 11.8, "largest_shift_A": 0.1, "mean_PBEsol_born_charge_along_a_b_c_e": [2.59, 2.59, 2.58]}, "Ba": {"mean_bond_A": 2.814, "shortest_bond_A": 2.743, "coordination": 11.9, "largest_shift_A": 0.07, "mean_PBEsol_born_charge_along_a_b_c_e": [2.77, 2.77, 2.78]}, "Ti": {"mean_bond_A": 1.955, "shortest_bond_A": 1.879, "coordination": 5.6, "largest_shift_A": 0.15, "mean_PBEsol_born_charge_along_a_b_c_e": [6.7, 6.7, 6.68]}, "O": {"largest_shift_A": 0.06, "mean_PBEsol_born_charge_along_a_b_c_e": [-3.12, -3.12, -3.12]}}, "framework's_bonds": {"ideal": 48, "lost": 0, "new": 0}, "valence_edge": {"over_the_mean_potential_at_the_oxygen_cores_eV": 122.14, "elements'_shares": {"O": 0.99}}, "conduction_edge": {"over_the_mean_potential_at_the_oxygen_cores_eV": 124.65, "elements'_shares": {"Ti": 0.91, "O": 0.06}}}, "changes": {"from": "perovskite SrTiO₃ with 4 Ba for Sr in 8 formula units, with its cations in a quasi-random order, stress-free", "1000 over the mean static permittivity": {"r²SCAN+rVV10": 0.1, "PBEsol": 0.2, "LDA": 0.5, "methods_agree_on_the_sign": "too close to tell"}, "the gap, in eV": {"r²SCAN+rVV10": 0.02, "PBEsol": 0.02, "LDA": 0.03, "HSE06": 0.02, "dielectric-dependent hybrid": 0.02, "methods_agree_on_the_sign": "too close to tell"}}, "r²SCAN+rVV10_structure": {"cell_A": [[7.9, 0.0, 0.0], [0.0, 7.9, 0.0], [0.013, 0.013, 7.904]], "fractional_positions": {"Sr": "0.9964 0.9962 0.9956; 0.9962 0.9964 0.4956; 0.9961 0.4953 0.4952; 0.4953 0.9961 0.9952", "Ba": "0.9982 0.4980 0.9981; 0.4980 0.9982 0.4981; 0.4978 0.4980 0.9978; 0.4980 0.4978 0.4978", "Ti": "0.2414 0.2410 0.2437; 0.2410 0.2414 0.7437; 0.2410 0.7466 0.2438; 0.2407 0.7463 0.7430; 0.7463 0.2407 0.2430; 0.7466 0.2410 0.7438; 0.7459 0.7466 0.2430; 0.7466 0.7459 0.7430", "O": "0.2502 0.2465 0.0043; 0.0034 0.2502 0.2556; 0.2479 0.0034 0.2516; 0.2465 0.2502 0.5043; 0.0034 0.2479 0.7516; 0.2502 0.0034 0.7556; 0.2507 0.7586 0.0044; 0.0034 0.7565 0.2540; 0.2479 0.5048 0.2545; 0.2458 0.7551 0.5042; 0.0033 0.7586 0.7529; 0.2477 0.5047 0.7499; 0.7551 0.2458 0.0042; 0.5047 0.2477 0.2499; 0.7586 0.0033 0.2529; 0.7586 0.2507 0.5044; 0.5048 0.2479 0.7545; 0.7565 0.0034 0.7540; 0.7545 0.7590 0.0043; 0.5047 0.7565 0.2496; 0.7561 0.5049 0.2546; 0.7590 0.7545 0.5043; 0.5049 0.7561 0.7546; 0.7565 0.5047 0.7496"}}, "notes_on_the_results": {"doubts": ["The functionals differ more than twofold on the static permittivity normal to the film.", "The dopants have one of several orientations to the film, the same at every strain. In the stress-free cell, PBEsol's permittivity is 93.8 normal to this plane, and 93.8 to 127 over the planes that are equivalent without dopants or distortions.", "In r²SCAN+rVV10, PBEsol and the LDA a field of 1 MV/cm seems to switch the cell to another polarisation or form, which may even lie slightly lower, so the permittivity between the fields includes that jump, and may not be reversible.", "In r²SCAN+rVV10, PBEsol and the LDA the cell is polar, so its permittivity may be a frozen ferroelectric's, and far from that at room temperature."]}, "run_times": ["a search with the learned potential PET-MAD, 2 runs (40 atoms): 115 to 214 s each on 16 vCPUs (AMD EPYC, Intel Xeon).", "PBEsol relaxation in VASP, 5 runs (40 atoms): 302 to 583 s each on 32 vCPUs (AMD EPYC, Intel Xeon).", "PBEsol forces on displaced atoms in VASP, 14 runs (40 atoms): 1,322 to 3,029 s each on 32 vCPUs (AMD EPYC, Intel Xeon).", "r²SCAN+rVV10 relaxation in VASP, 2 runs (40 atoms): 1,672 to 1,795 s each on 32 vCPUs (AMD EPYC).", "PBEsol permittivity and Born charges by perturbation theory in VASP, 3 runs (40 atoms): 2,477 to 9,517 s each on 32 vCPUs (AMD EPYC).", "r²SCAN+rVV10 forces on displaced atoms in VASP, 11 runs (40 atoms): 866 to 2,103 s each on 32 vCPUs (AMD EPYC, Intel Xeon).", "r²SCAN+rVV10 relaxation under constant forces in VASP, 6 runs (40 atoms): 554 to 1,790 s each on 32 vCPUs (AMD EPYC, Intel Xeon).", "r²SCAN+rVV10 levels on a fine mesh in VASP (40 atoms): 1,107 s on 32 vCPUs (AMD EPYC).", "PBEsol relaxation under constant forces in VASP, 3 runs (40 atoms): 159 to 1,231 s each on 32 vCPUs (AMD EPYC, Intel Xeon).", "PBEsol levels on a fine mesh in VASP, 3 runs (40 atoms): 368 to 890 s each on 32 vCPUs (AMD EPYC, Intel Xeon).", "LDA relaxation in VASP, 2 runs (40 atoms): 629 to 1,263 s each on 32 vCPUs (AMD EPYC).", "LDA forces on displaced atoms in VASP, 2 runs (40 atoms): 1,000 to 1,559 s each on 32 vCPUs (AMD EPYC, Intel Xeon).", "LDA permittivity and Born charges by perturbation theory in VASP (40 atoms): 2,080 s on 32 vCPUs (AMD EPYC).", "LDA relaxation under constant forces in VASP, 2 runs (40 atoms): 564 to 947 s each on 32 vCPUs (AMD EPYC).", "LDA levels on a fine mesh in VASP (40 atoms): 570 s on 32 vCPUs (AMD EPYC).", "HSE06 single point in VASP, 2 runs (40 atoms): 1,112 to 1,216 s each on 32 vCPUs (AMD EPYC).", "dielectric-dependent hybrid single point in VASP (40 atoms): 979 s on 32 vCPUs (Intel Xeon)."]}